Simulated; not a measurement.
{"formula": "NiGaCrO4", "space_group": "P4_122", "property": "infrared spectrum", "method": {"name": "r²SCAN+U (U = 2.4 eV on Ni and 1 eV on Cr), from the harmonic vibrations at Γ and the Born charges, with those charges from Berry phases, and with the electronic permittivity in HSE06", "program": "dft", "known_error": "In our tests of r²SCAN on 200 measured infrared and Raman lines of 41 crystals, half of the frequencies were within 1.6% and nine in ten within 7%, soft ones worst, but no intensity was compared with a measurement; none of those tests was on a magnet."}, "notes": ["By symmetry, the optical modes are 9A1 + 10B1 + 11B2, seen in Raman spectra alone; 11A2, seen in infrared spectra alone; and 20E, seen in both Raman and infrared spectra.", "Only a few kinds of bond are examined in naming a mode's motion, so it may also stretch others.", "The magnetic order has less symmetry than the atoms, and the modes are averaged over its domains, so any splitting that it causes is left out.", "The lines are at their harmonic, transverse frequencies. Stability away from Γ wasn't calculated. Intensities are areas, averaged over directions and for a mole of the formula as it's written. A relative one has the largest as 100, and is null where symmetry forbids the line. Brackets give the direction of the field that is absorbed. Only the main shares of the kinetic energy are given.", "The remaining notes are on the crystal's structure and ground state.", "In our tests on oxides, the gap in r²SCAN with a U missed measured ones by 0.5 eV on average, and was about as often too wide as too narrow.", "r²SCAN+U can choose the wrong magnetic order, or give one to a crystal that really has none."], "caution": "Some of these results are doubtful; see the notes after them.", "values": {"infrared_active_lines": 31, "strongest_line_cm-1": 449, "its_intensity_km_per_mol": 1046, "total_intensity_km_per_mol": 4382, "highest_polar_longitudinal_frequency_cm-1": 743, "lines": [{"frequency_cm-1": 136, "symmetry": "A1", "relative_intensity": null, "raman_active": true, "kinetic_energy": "Ga 44%, Ni 26%, O 16%"}, {"frequency_cm-1": 137, "symmetry": "B1", "relative_intensity": null, "raman_active": true, "kinetic_energy": "Ga 43%, Ni 30%, O 16%"}, {"frequency_cm-1": 161, "symmetry": "B2", "relative_intensity": null, "raman_active": true, "kinetic_energy": "Ni 51%, Cr 25%, O 23%"}, {"frequency_cm-1": 161, "symmetry": "A2 (∥ c)", "relative_intensity": 0, "raman_active": false, "kinetic_energy": "Ni 51%, Cr 24%, O 23%"}, {"frequency_cm-1": 181, "symmetry": "E (⊥ c)", "relative_intensity": 0, "raman_active": true, "kinetic_energy": "Ni 74%"}, {"frequency_cm-1": 183, "symmetry": "B2", "relative_intensity": null, "raman_active": true, "kinetic_energy": "Ga 76%"}, {"frequency_cm-1": 186, "symmetry": "A2 (∥ c)", "relative_intensity": 0, "raman_active": false, "kinetic_energy": "Ga 72%"}, {"frequency_cm-1": 188, "symmetry": "B1", "relative_intensity": null, "raman_active": true, "kinetic_energy": "Ni 51%, Cr 31%"}, {"frequency_cm-1": 193, "symmetry": "E (⊥ c)", "relative_intensity": 5, "raman_active": true, "kinetic_energy": "Ni 39%, Ga 33%, O 16%"}, {"frequency_cm-1": 195, "symmetry": "A2 (∥ c)", "relative_intensity": 2, "raman_active": false, "kinetic_energy": "Ga 42%, Cr 23%, Ni 19%"}, {"frequency_cm-1": 202, "symmetry": "E (⊥ c)", "relative_intensity": 0, "raman_active": true, "kinetic_energy": "Ga 66%, Cr 18%"}, {"frequency_cm-1": 208, "symmetry": "E (⊥ c)", "relative_intensity": 0, "raman_active": true, "kinetic_energy": "Ga 78%, O 16%"}, {"frequency_cm-1": 209, "symmetry": "B1", "relative_intensity": null, "raman_active": true, "kinetic_energy": "Ga 85%"}, {"frequency_cm-1": 231, "symmetry": "B2", "relative_intensity": null, "raman_active": true, "kinetic_energy": "Ni 69%"}, {"frequency_cm-1": 234, "symmetry": "E (⊥ c)", "relative_intensity": 0, "raman_active": true, "kinetic_energy": "Ni 55%, Cr 28%"}, {"frequency_cm-1": 245, "symmetry": "A2 (∥ c)", "relative_intensity": 2, "raman_active": false, "kinetic_energy": "Ni 37%, Cr 31%, O 24%"}, {"frequency_cm-1": 254, "symmetry": "A1", "relative_intensity": null, "raman_active": true, "kinetic_energy": "Ni 68%, Cr 16%"}, {"frequency_cm-1": 268, "symmetry": "E (⊥ c)", "relative_intensity": 0, "raman_active": true, "kinetic_energy": "Cr 44%, O 22%, Ni 17%"}, {"frequency_cm-1": 292, "symmetry": "B2", "relative_intensity": null, "raman_active": true, "kinetic_energy": "Cr 71%"}, {"frequency_cm-1": 318, "symmetry": "B1", "relative_intensity": null, "raman_active": true, "kinetic_energy": "Ga 40%, Cr 30%, O 19%"}, {"frequency_cm-1": 320, "symmetry": "E (⊥ c)", "relative_intensity": 6, "raman_active": true, "kinetic_energy": "Cr 44%, Ni 40%, O 16%"}, {"frequency_cm-1": 329, "symmetry": "A1", "relative_intensity": null, "raman_active": true, "kinetic_energy": "Cr 49%, Ga 32%, O 19%"}, {"frequency_cm-1": 344, "symmetry": "A2 (∥ c)", "relative_intensity": 0, "raman_active": false, "kinetic_energy": "O 58%, Ni 20%"}, {"frequency_cm-1": 352, "symmetry": "E (⊥ c)", "relative_intensity": 0, "raman_active": true, "kinetic_energy": "O 90%"}, {"frequency_cm-1": 362, "symmetry": "B2", "relative_intensity": null, "raman_active": true, "kinetic_energy": "O 56%, Ni 31%"}, {"frequency_cm-1": 366, "symmetry": "A2 (∥ c)", "relative_intensity": 3, "raman_active": false, "kinetic_energy": "O 48%, Cr 19%, Ni 17%"}, {"frequency_cm-1": 371, "symmetry": "E (⊥ c)", "relative_intensity": 2, "raman_active": true, "kinetic_energy": "Cr 43%, Ga 24%, Ni 18%"}, {"frequency_cm-1": 372, "symmetry": "A1", "relative_intensity": null, "raman_active": true, "kinetic_energy": "O 96%"}, {"frequency_cm-1": 385, "symmetry": "B2", "relative_intensity": null, "raman_active": true, "kinetic_energy": "O 52%, Cr 26%, Ni 19%"}, {"frequency_cm-1": 401, "symmetry": "E (⊥ c)", "relative_intensity": 2, "raman_active": true, "kinetic_energy": "O 95%"}, {"frequency_cm-1": 415, "symmetry": "B1", "relative_intensity": null, "raman_active": true, "kinetic_energy": "O 90%"}, {"frequency_cm-1": 418, "symmetry": "B2", "relative_intensity": null, "raman_active": true, "kinetic_energy": "O 84%"}, {"frequency_cm-1": 420, "symmetry": "A2 (∥ c)", "relative_intensity": 30, "raman_active": false, "kinetic_energy": "O 80%, Ni 15%"}, {"frequency_cm-1": 420, "symmetry": "E (⊥ c)", "relative_intensity": 16, "raman_active": true, "kinetic_energy": "O 87%"}, {"frequency_cm-1": 449, "symmetry": "E (⊥ c)", "relative_intensity": 100, "raman_active": true, "kinetic_energy": "O 75%, Cr 18%"}, {"frequency_cm-1": 450, "symmetry": "A2 (∥ c)", "relative_intensity": 0, "raman_active": false, "kinetic_energy": "O 73%, Cr 21%", "motion": "stretches Cr–O"}, {"frequency_cm-1": 452, "symmetry": "A1", "relative_intensity": null, "raman_active": true, "kinetic_energy": "O 88%"}, {"frequency_cm-1": 458, "symmetry": "B1", "relative_intensity": null, "raman_active": true, "kinetic_energy": "O 80%, Cr 17%", "motion": "stretches Cr–O"}, {"frequency_cm-1": 463, "symmetry": "E (⊥ c)", "relative_intensity": 0, "raman_active": true, "kinetic_energy": "O 89%", "motion": "stretches Cr–O"}, {"frequency_cm-1": 472, "symmetry": "E (⊥ c)", "relative_intensity": 1, "raman_active": true, "kinetic_energy": "O 90%", "motion": "stretches Cr–O"}, {"frequency_cm-1": 477, "symmetry": "B2", "relative_intensity": null, "raman_active": true, "kinetic_energy": "O 63%, Cr 36%", "motion": "stretches Cr–O"}, {"frequency_cm-1": 495, "symmetry": "A2 (∥ c)", "relative_intensity": 53, "raman_active": false, "kinetic_energy": "O 65%, Cr 33%", "motion": "stretches Cr–O"}, {"frequency_cm-1": 496, "symmetry": "A1", "relative_intensity": null, "raman_active": true, "kinetic_energy": "O 98%", "motion": "stretches Cr–O"}, {"frequency_cm-1": 500, "symmetry": "B2", "relative_intensity": null, "raman_active": true, "kinetic_energy": "O 96%", "motion": "stretches Cr–O"}, {"frequency_cm-1": 510, "symmetry": "B1", "relative_intensity": null, "raman_active": true, "kinetic_energy": "O 94%"}, {"frequency_cm-1": 519, "symmetry": "E (⊥ c)", "relative_intensity": 4, "raman_active": true, "kinetic_energy": "O 94%"}, {"frequency_cm-1": 542, "symmetry": "E (⊥ c)", "relative_intensity": 66, "raman_active": true, "kinetic_energy": "O 76%, Cr 19%", "motion": "stretches Cr–O"}, {"frequency_cm-1": 543, "symmetry": "B1", "relative_intensity": null, "raman_active": true, "kinetic_energy": "O 88%", "motion": "stretches Cr–O"}, {"frequency_cm-1": 547, "symmetry": "A1", "relative_intensity": null, "raman_active": true, "kinetic_energy": "O 89%"}, {"frequency_cm-1": 605, "symmetry": "A2 (∥ c)", "relative_intensity": 15, "raman_active": false, "kinetic_energy": "O 89%", "motion": "stretches Ga–O and Cr–O"}, {"frequency_cm-1": 606, "symmetry": "B2", "relative_intensity": null, "raman_active": true, "kinetic_energy": "O 91%", "motion": "stretches Ga–O"}, {"frequency_cm-1": 612, "symmetry": "B1", "relative_intensity": null, "raman_active": true, "kinetic_energy": "O 93%", "motion": "stretches Ga–O and Cr–O"}, {"frequency_cm-1": 617, "symmetry": "E (⊥ c)", "relative_intensity": 70, "raman_active": true, "kinetic_energy": "O 87%", "motion": "stretches Ga–O and Cr–O"}, {"frequency_cm-1": 617, "symmetry": "A1", "relative_intensity": null, "raman_active": true, "kinetic_energy": "O 92%", "motion": "stretches Ga–O and Cr–O"}, {"frequency_cm-1": 622, "symmetry": "A2 (∥ c)", "relative_intensity": 32, "raman_active": false, "kinetic_energy": "O 87%", "motion": "stretches Ga–O and Cr–O"}, {"frequency_cm-1": 630, "symmetry": "E (⊥ c)", "relative_intensity": 0, "raman_active": true, "kinetic_energy": "O 93%", "motion": "stretches Ga–O"}, {"frequency_cm-1": 643, "symmetry": "B1", "relative_intensity": null, "raman_active": true, "kinetic_energy": "O 94%", "motion": "stretches Ga–O and Cr–O"}, {"frequency_cm-1": 688, "symmetry": "E (⊥ c)", "relative_intensity": 8, "raman_active": true, "kinetic_energy": "O 90%", "motion": "stretches Ga–O"}, {"frequency_cm-1": 696, "symmetry": "B2", "relative_intensity": null, "raman_active": true, "kinetic_energy": "O 96%", "motion": "stretches Ga–O and Cr–O"}, {"frequency_cm-1": 701, "symmetry": "E (⊥ c)", "relative_intensity": 0, "raman_active": true, "kinetic_energy": "O 96%", "motion": "stretches Ga–O and Cr–O"}, {"frequency_cm-1": 729, "symmetry": "A1", "relative_intensity": null, "raman_active": true, "kinetic_energy": "O 100%", "motion": "stretches Ga–O"}]}, "structure": {"cell": {"a": 5.854, "c": 8.258}, "sites": [["Ni", "4a", 0, 0.247, 0], ["Ga", "4c", 0.2503, 0.2503, 0.375], ["Cr", "4b", 0.5, 0.2481, 0], ["O", "8d", 0.0121, 0.2583, 0.7508], ["O", "8d", 0.2579, 0.4904, 0.9912]], "relaxed_in": "r²SCAN+U (U = 2.4 eV on Ni and 1 eV on Cr)", "starting_structure": "a calculated one from the Open Quantum Materials Database"}, "ground_state": {"method": "r²SCAN+U", "program": "dft", "energy_above_hull_meV_per_atom": 0, "magnetic_order": "antiferromagnetic"}, "notes_on_the_results": {"notes": ["Those differ slightly, which adds to the error of any difference between the runs, and can by itself fail a check.", "The field's k-mesh was a little too coarse. So HSE06's response is corrected by half of the change that PBEsol+U shows from that mesh to a converged one, since HSE06's electronic permittivity changed by about that share in our tests. Uncorrected, the mean electronic permittivity is 4.21. In our tests HSE06's electronic permittivity was 5% below the measured one in MnO, and 7 to 25% below PBEsol+U's in four oxides.", "The Born charges, as means over directions and each element's atoms, are 1.96 for Ni, 3.18 for Ga, 3.09 for Cr and −2.06 for O. A line's dipole needn't follow from the mean Born charges, since their principal values run from −2.65 to −1.61 for O."]}, "run_times": {"this_property": ["r²SCAN+U finite-difference Γ-point phonons with their ground state (56 atoms, 3×3×3 k-mesh, spin-polarised): 18 min on 16 vCPUs (AMD EPYC).", "r²SCAN+U single point with Berry-phase polarisation, 43 runs (56 atoms, 3×3×3 k-mesh, spin-polarised): 27 s to 1.7 min each on 16 vCPUs (AMD EPYC), summing to 56 min.", "HSE06 single point (56 atoms, 4 k-points, spin-polarised): 29 s on 16 vCPUs (AMD EPYC).", "HSE06 DFPT permittivity and Born charges with their ground state (56 atoms, 4 k-points, spin-polarised): 51 min on 32 vCPUs (AMD EPYC).", "PBEsol+U single point (56 atoms, 3×3×3 k-mesh, spin-polarised): 33 s on 4 vCPUs (Intel Xeon 6975P-C).", "PBEsol+U single point (56 atoms, 96 k-points, spin-polarised): 59 s on 16 vCPUs (AMD EPYC).", "PBEsol+U single point with band energies, 3 runs (56 atoms, 96 k-points, spin-polarised): from 78 s (bands at 10 k-points) to 1.7 min (bands at 32 k-points) on 16 vCPUs (AMD EPYC), summing to 4.3 min.", "PBEsol+U DFPT permittivity and Born charges with their ground state (56 atoms, 4 k-points, spin-polarised): 8.8 min on 16 vCPUs (AMD EPYC).", "PBEsol+U DFPT permittivity and Born charges with their ground state (56 atoms, 36 k-points, further k-points of its own for the field's response, spin-polarised): 3.8 min on 16 vCPUs (Intel Xeon).", "Together these used 52 vCPU-hours."]}}